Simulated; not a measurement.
{"material": "amorphous C₈₅Si₁₅ at 2.015 g/cm³", "family": "covalent amorphous films", "design": {"base": "C", "second": "Si", "second_percent": 15, "third": null, "third_percent": 0, "fourth": null, "fourth_percent": 0, "packing": 66}, "nominal_atomic_percent": {"C": 85.0, "Si": 15.0}, "method": "One cell of this glass, which learned potentials quenched from the melt and DFT then relaxed. One cell's values scatter about the glass's. Springs hindered gas molecules from forming while it was hot, and where there is Si they also hinder any O from bonding to C or H. The density is an input. So fast a quench leaves far more dangling bonds than a real film has, and the composition may really crystallise or unmix. VASP then calculated the cells in r²SCAN+rVV10 at one k-point, without spin. A cell counts as relaxed if no force is over 0.15 eV/Å. A learned potential proposes how the ions follow a strain or a field, and directions in which it slides are pinned. That can leave one cell's modulus a fifth too high. The moduli are Voigt's averages, an upper bound. Neighbours are counted within 0.4 Å of the sum of their covalent radii but not across four-membered rings, and their means are over the atoms other than hydrogen. The mean bond length averages each kind of bond's median, and leaves out bonds to hydrogen. The formation energy is from the elements' crystals and molecules, whose runs had their own cutoff and k-meshes, with no correction. The electrons' responses are plain r²SCAN's. The spectrum is of independent electrons on a finer mesh, with the empty bands raised by HSE06's shift. The index is at 633 nm, from ε∞ in a finite field, with that spectrum's dispersion. A defect's absorption can pull a cell's index below √ε∞.", "check_against_measurements": {"summary": "Against measurements on deposited films, at their measured densities, this method's mean error, and its root-mean-square error in a change, were: Young's modulus 15% high and 31% (9 cases, and 4 with no value); index 31% high and 76% (10 cases, and 7 with no value); dielectric constant κ 4% low and 23% (13 cases, and 1 with no value). Over amorphous materials of all sorts, they were 1% high and 2% for 50 bond lengths, and 1% high and 13% for 53 coordination numbers. The index did no better than predicting no change. No formation energy or thermal conductivity was compared.", "properties": {"Young's modulus": {"bar": "missed, with an error in a change of 31%, against a bar of 22% and 143% for predicting no change", "least_change_taken_as_resolved": "37%"}, "dielectric constant κ": {"bar": "missed, with an error in a change of 23%, against a bar of 15% and 40% for predicting no change", "least_change_taken_as_resolved": "27%"}, "mean bond length": {"bar": "missed, with an error in a change of 2.7% among films, against a bar of 2% and 22% for predicting no change", "least_change_taken_as_resolved": "4%"}, "mean coordination number": {"bar": "missed, with an error in a change of 13% (15% among films), against a bar of 10% and 69% for predicting no change", "least_change_taken_as_resolved": "17%"}}, "failed": {"refractive index": "an error in a change of 76%, against a bar of 3.5% and 18% for predicting no change"}}, "atoms_in_the_cell": {"C": 85, "Si": 15}, "density_g_per_cm3": 2.015, "youngs_modulus_gpa": 190.817, "mean_coordination": 3.14, "mean_bond_length_angstrom": 1.607, "formation_energy_ev_per_atom": 0.519, "pressure_gpa": -3.756, "bulk_modulus_gpa": 114.421, "shear_modulus_gpa": 78.072, "hse06_gap_between_levels_at_gamma_ev": 0.633, "failures": ["It gave no response to a field. Its gap in r²SCAN is under 0.25 eV, which is too narrow for a finite field."], "structure_from_the_learned_potential": {"cubic_cell_side_angstrom": 10.593, "positions_angstrom": {"C": [[1.242, 0.838, 0.852], [2.853, 8.892, 8.271], [4.845, 3.709, 5.591], [4.836, 0.744, 0.157], [1.233, 7.693, 3.169], [1.816, 5.721, 4.274], [3.359, 3.535, 10.59], [8.112, 0.036, 1.818], [6.208, 10.519, 5.039], [7.219, 6.572, 7.174], [3.443, 7.329, 6.219], [1.052, 1.621, 2.146], [7.014, 1.702, 3.198], [8.222, 9.265, 8.371], [4.472, 2.632, 6.524], [7.174, 7.989, 2.642], [5.032, 0.134, 7.005], [6.238, 2.193, 4.286], [1.104, 9.985, 5.365], [2.818, 4.82, 10.29], [3.866, 7.156, 0.076], [2.277, 7.795, 5.559], [5.594, 6.59, 4.596], [7.511, 2.603, 2.303], [0.023, 5.961, 1.278], [5.975, 7.421, 7.118], [3.119, 1.669, 8.524], [0.655, 3.279, 9.643], [1.797, 7.152, 4.361], [0.49, 6.15, 8.627], [0.977, 2.083, 4.6], [6.299, 5.866, 3.561], [10.583, 0.593, 8.697], [3.697, 7.864, 7.537], [6.673, 8.633, 3.746], [7.217, 3.953, 2.49], [1.539, 8.885, 6.125], [0.423, 1.718, 5.884], [3.421, 2.734, 7.604], [5.89, 8.418, 6.071], [4.755, 3.309, 0.047], [5.06, 1.947, 0.23], [1.316, 3.449, 4.389], [4.092, 4.931, 5.771], [6.075, 7.894, 4.783], [1.409, 5.319, 3.02], [2.602, 3.91, 7.496], [1.157, 10.219, 3.888], [0.641, 10.507, 7.675], [9.36, 6.746, 1.099], [5.796, 3.52, 4.482], [9.034, 8.177, 8.141], [0.93, 6.42, 2.255], [1.813, 4.619, 5.184], [7.364, 9.987, 8.896], [5.918, 1.257, 5.219], [7.484, 5.397, 6.501], [8.438, 2.337, 1.268], [8.837, 3.687, 0.74], [6.357, 4.456, 3.508], [10.485, 8.861, 0.024], [8.426, 6.981, 7.854], [9.388, 8.062, 0.695], [8.159, 6.026, 1.704], [1.194, 3.9, 3.057], [6.778, 10.022, 3.9], [8.763, 0.991, 0.98], [4.433, 6.234, 5.498], [0.672, 0.409, 6.3], [5.693, 9.796, 6.163], [1.201, 9.129, 2.911], [4.626, 10.061, 10.156], [10.245, 2.663, 6.673], [9.479, 3.702, 6.292], [8.063, 4.655, 1.599], [5.126, 1.415, 6.366], [7.183, 6.601, 2.624], [0.913, 3.044, 2.003], [4.982, 7.394, 8.059], [1.377, 9.112, 7.643], [7.315, 0.358, 2.958], [2.728, 4.588, 6.274], [1.08, 1.084, 3.507], [3.335, 5.997, 10.587], [8.594, 4.636, 6.502]], "Si": [[10.198, 0.196, 10.471], [0.209, 7.973, 8.76], [3.194, 8.841, 10.304], [6.302, 9.16, 10.094], [9.434, 5.531, 8.282], [0.08, 4.054, 0.681], [8.273, 3.794, 9.482], [7.876, 8.93, 1.264], [5.492, 6.839, 9.754], [2.105, 2.124, 10.098], [1.4, 9.528, 1.076], [5.986, 4.475, 9.868], [3.92, 10.588, 8.398], [10.038, 2.358, 8.516], [1.56, 4.708, 8.873]]}}, "structure_relaxed_by_dft": {"cubic_cell_side_angstrom": 10.593, "positions_angstrom": {"C": [[1.22, 0.837, 0.828], [2.84, 8.894, 8.273], [4.868, 3.726, 5.602], [4.849, 0.697, 0.182], [1.187, 7.704, 3.174], [1.844, 5.729, 4.247], [3.344, 3.489, 0.011], [8.165, 0.056, 1.838], [6.318, 10.536, 5.108], [7.207, 6.564, 7.169], [3.448, 7.33, 6.208], [1.054, 1.628, 2.136], [7.117, 1.728, 3.264], [8.19, 9.234, 8.389], [4.491, 2.631, 6.54], [7.197, 8.011, 2.648], [5.062, 0.13, 7.027], [6.347, 2.226, 4.358], [1.085, 9.996, 5.358], [2.822, 4.771, 10.268], [3.796, 7.142, 0.089], [2.268, 7.798, 5.559], [5.605, 6.615, 4.598], [7.554, 2.618, 2.324], [0.002, 5.983, 1.265], [5.972, 7.424, 7.134], [3.111, 1.644, 8.53], [0.638, 3.267, 9.624], [1.791, 7.155, 4.353], [0.482, 6.135, 8.634], [0.96, 2.096, 4.589], [6.289, 5.884, 3.53], [10.527, 0.581, 8.682], [3.709, 7.881, 7.529], [6.75, 8.64, 3.778], [7.217, 3.968, 2.482], [1.517, 8.881, 6.124], [0.418, 1.735, 5.88], [3.405, 2.705, 7.594], [5.887, 8.41, 6.088], [4.755, 3.273, 0.072], [5.059, 1.907, 0.259], [1.29, 3.463, 4.392], [4.083, 4.952, 5.755], [6.118, 7.903, 4.799], [1.412, 5.324, 3.004], [2.577, 3.871, 7.461], [1.126, 10.226, 3.879], [0.64, 10.514, 7.676], [9.343, 6.76, 1.066], [5.838, 3.546, 4.516], [9.028, 8.176, 8.118], [0.89, 6.433, 2.251], [1.821, 4.627, 5.176], [7.343, 9.966, 8.933], [6.038, 1.288, 5.301], [7.455, 5.434, 6.441], [8.453, 2.354, 1.269], [8.814, 3.696, 0.71], [6.355, 4.474, 3.496], [10.481, 8.858, 0.004], [8.435, 6.977, 7.816], [9.36, 8.073, 0.66], [8.138, 6.041, 1.672], [1.19, 3.912, 3.048], [6.895, 10.037, 3.964], [8.773, 1.004, 0.969], [4.415, 6.258, 5.476], [0.681, 0.418, 6.303], [5.73, 9.805, 6.192], [1.152, 9.135, 2.906], [4.621, 10.02, 10.167], [10.21, 2.66, 6.642], [9.398, 3.685, 6.261], [8.037, 4.666, 1.563], [5.19, 1.433, 6.408], [7.174, 6.616, 2.599], [0.913, 3.045, 1.993], [4.977, 7.411, 8.072], [1.378, 9.117, 7.649], [7.43, 0.38, 3.022], [2.73, 4.586, 6.245], [1.073, 1.09, 3.495], [3.298, 5.961, 10.57], [8.527, 4.616, 6.436]], "Si": [[10.187, 0.205, 10.458], [0.202, 7.973, 8.758], [3.168, 8.827, 10.32], [6.29, 9.113, 10.135], [9.423, 5.524, 8.312], [0.075, 4.049, 0.662], [8.268, 3.758, 9.453], [7.855, 8.961, 1.253], [5.435, 6.846, 9.772], [2.086, 2.094, 10.09], [1.373, 9.528, 1.068], [5.973, 4.45, 9.894], [3.939, 10.577, 8.412], [10.016, 2.35, 8.491], [1.554, 4.673, 8.825]]}}, "run_times": ["melt and quenches on learned NEPs in LAMMPS, and an anneal on PET-MAD-S 1.6, 6 runs (100 atoms): 3,713 to 5,406 s each on 4 vCPUs (AMD EPYC).", "r²SCAN+rVV10 relaxation in VASP, 5 runs (100 atoms): 421 to 1,536 s each on 16 vCPUs (AMD EPYC, Intel Xeon).", "a step, with no result, 3 runs: 61 to 72 s each on 16 vCPUs (AMD EPYC).", "r²SCAN+rVV10 elastic constants in VASP, 5 runs (100 atoms): 486 to 1,492 s each on 16 vCPUs (AMD EPYC, Intel Xeon).", "HSE06 levels in VASP, 3 runs (100 atoms): 71 to 106 s each on 16 vCPUs (AMD EPYC, Intel Xeon).", "r²SCAN optical spectrum in VASP, 3 runs (100 atoms): 410 to 621 s each on 16 vCPUs (AMD EPYC)."]}